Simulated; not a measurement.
{"material": "amorphous Sn₅₆Zn₄₄ oxide", "family": "amorphous oxide semiconductors", "design": {"base": "Zn", "second": "Sn", "second_percent": 56, "third": null, "third_percent": 0, "fourth": null, "fourth_percent": 0}, "nominal_atomic_percent": {"O": 60.94, "Sn": 21.88, "Zn": 17.19}, "method": "One cell of this glass, which learned potentials quenched from the melt and DFT then relaxed. One cell's values scatter about the glass's. Springs kept the hot anions from pairing. So fast a quench leaves more disorder than a real glass has, and the composition may really crystallise or unmix. VASP then calculated the cells in r²SCAN+rVV10 at one k-point, without spin. A cell counts as relaxed if no force is over 0.15 eV/Å. A learned potential proposes how the ions follow a strain or a field, and directions in which it slides are pinned. That can leave one cell's modulus a fifth too high. The moduli are Voigt's averages, an upper bound. Neighbours are counted within 1.32 times the cation's usual distance to its three nearest anions, and their means are over the cations. The mean bond length averages each kind of bond's median. The formation energy is from the elements' crystals and molecules, whose runs had their own cutoff and k-meshes, with no correction. The electrons' responses are plain r²SCAN's. ε∞ is from our DFT code, by perturbation theory on a 3×3×3 mesh, with the cells as VASP had relaxed them. The ions' part of κ is VASP's, with Born charges from a finite field at one k-point. The spectrum is VASP's, of independent electrons on a 3×3×3 mesh, with the empty bands raised by HSE06's shift. Tauc's line is fitted where α is 30,000 to 200,000 per cm, and no gap is given where it ends well below the cells' lowest transitions. The index is at 633 nm, from our DFT code's ε∞, with that spectrum's dispersion.", "check_against_measurements": {"summary": "Against measurements on dense films and bulk glasses of oxides and oxynitrides, this method's mean error, and its root-mean-square error in a change, were: density 1% low and 5% (45 cases); Young's modulus 18% low and 21% (29 cases); index 1% high and 3% (34 cases); dielectric constant κ 3% low and 37% (76 cases); Tauc gap 13% low and 23% (31 cases, and 1 with no value). Over amorphous materials of all sorts, they were 1% high and 2% for 50 bond lengths, and 1% high and 13% for 53 coordination numbers. No formation energy or thermal conductivity was compared. Those cases had ε∞ from VASP's finite field at one k-point, so the index and κ with our DFT code's ε∞ haven't been compared with measurements.", "properties": {"density": {"bar": "met", "least_change_taken_as_resolved": "12%"}, "Young's modulus": {"bar": "missed, with an error in a change of 21% (23% among films), against a bar of 11% and 64% for predicting no change", "least_change_taken_as_resolved": "26%"}, "refractive index": {"bar": "missed, with an error in a change of 4.1% among films, against a bar of 3.5% and 19% for predicting no change", "least_change_taken_as_resolved": "7%"}, "dielectric constant κ": {"bar": "missed, with an error in a change of 37% (45% among films), against a bar of 15% and 90% for predicting no change", "least_change_taken_as_resolved": "57%"}, "mean bond length": {"bar": "missed, with an error in a change of 2.7% among films, against a bar of 2% and 22% for predicting no change", "least_change_taken_as_resolved": "4%"}, "mean coordination number": {"bar": "missed, with an error in a change of 13% (15% among films), against a bar of 10% and 69% for predicting no change", "least_change_taken_as_resolved": "17%"}}}, "atoms_in_the_cell": {"O": 61, "Sn": 22, "Zn": 17}, "density_g_per_cm3": 6.323, "youngs_modulus_gpa": 126.548, "mean_coordination": 5.282, "mean_bond_length_angstrom": 2.046, "formation_energy_ev_per_atom": -1.706, "static_dielectric_constant": 15.493, "refractive_index": 2.124, "bulk_modulus_gpa": 127.985, "shear_modulus_gpa": 47.389, "electronic_dielectric_constant": 4.275, "hse06_gap_between_levels_at_gamma_ev": 2.455, "failures": [], "structure_from_the_learned_potential": {"cubic_cell_side_angstrom": 10.744, "positions_angstrom": {"O": [[6.435, 2.608, 5.807], [7.364, 9.267, 2.177], [8.486, 4.887, 6.679], [1.192, 5.004, 10.514], [6.371, 3.35, 8.709], [1.03, 3.41, 8.502], [0.361, 8.644, 5.896], [3.358, 9.704, 8.614], [9.546, 7.657, 0.179], [10.58, 10.366, 7.705], [0.211, 6.392, 2.31], [1.658, 2.063, 1.187], [9.373, 10.493, 10.278], [8.897, 8.09, 7.671], [5.603, 8.25, 6.886], [7.661, 10.576, 7.666], [3.384, 2.896, 5.999], [5.207, 7.829, 3.801], [7.734, 9.552, 5.044], [5.909, 3.975, 3.711], [6.478, 8.935, 10.041], [1.135, 8.325, 9.073], [6.523, 3.454, 1.137], [9.892, 1.418, 2.322], [1.004, 9.844, 0.696], [5.109, 0.615, 2.115], [3.793, 2.705, 9.865], [4.524, 8.532, 1.001], [2.085, 7.595, 1.083], [2.621, 9.906, 5.564], [8.834, 5.308, 9.507], [5.864, 5.131, 6.574], [5.155, 0.386, 5.01], [1.93, 7.788, 3.852], [1.658, 1.059, 3.827], [3.786, 2.514, 3.122], [10.109, 0.351, 5.017], [7.471, 1.413, 3.061], [3.538, 0.06, 0.134], [9.328, 2.389, 10.702], [7.929, 6.002, 3.884], [2.143, 0.886, 7.327], [2.806, 7.579, 6.802], [3.608, 7.108, 9.504], [2.803, 9.797, 2.77], [6.657, 0.979, 10.513], [2.5, 5.199, 5.195], [9.143, 2.201, 8.029], [3.591, 5.649, 2.351], [9.126, 4.583, 1.609], [1.16, 1.128, 9.579], [0.494, 2.787, 6.024], [8.934, 3.442, 4.099], [0.76, 3.885, 3.363], [0.838, 5.876, 7.382], [4.88, 1.338, 7.785], [3.59, 4.842, 7.846], [6.589, 6.395, 1.252], [6.148, 6.46, 8.861], [10.361, 6.168, 5.094], [10.304, 9.304, 3.073]], "Sn": [[7.34, 5.001, 8.282], [5.656, 1.913, 3.719], [1.435, 6.84, 5.508], [8.21, 1.022, 9.29], [9.22, 9.699, 6.342], [1.791, 9.391, 7.342], [0.069, 0.89, 0.522], [3.065, 0.907, 2.055], [4.491, 6.734, 7.604], [8.312, 2.766, 1.8], [3.575, 7.809, 2.686], [7.277, 4.46, 5.086], [0.114, 8.207, 1.52], [1.196, 9.811, 4.157], [3.31, 0.945, 9.026], [9.849, 5.208, 3.427], [4.956, 3.316, 7.185], [0.288, 1.637, 7.749], [1.888, 4.128, 6.798], [2.798, 8.88, 10.418], [10.706, 2.169, 4.139], [6.068, 10.052, 0.886]], "Zn": [[10.232, 4.066, 9.856], [5.572, 4.942, 2.064], [1.801, 5.592, 1.48], [5.556, 7.235, 10.571], [1.71, 6.347, 9.125], [3.228, 0.997, 5.573], [6.962, 7.477, 2.924], [8.398, 6.105, 0.525], [2.052, 3.273, 10.358], [9.672, 6.408, 6.929], [9.904, 8.78, 9.357], [5.614, 2.674, 10.444], [8.492, 10.386, 3.357], [6.941, 8.651, 8.217], [2.804, 4.095, 3.644], [6.332, 0.72, 6.572], [5.696, 9.124, 5.142]]}}, "structure_relaxed_by_dft": {"cubic_cell_side_angstrom": 10.726, "positions_angstrom": {"O": [[6.432, 2.588, 5.805], [7.358, 9.252, 2.167], [8.477, 4.867, 6.672], [1.182, 5.003, 10.499], [6.393, 3.316, 8.706], [1.039, 3.398, 8.492], [0.352, 8.626, 5.878], [3.359, 9.681, 8.595], [9.506, 7.67, 0.184], [10.564, 10.349, 7.683], [0.184, 6.393, 2.3], [1.659, 2.068, 1.176], [9.352, 10.488, 10.243], [8.882, 8.074, 7.654], [5.589, 8.229, 6.865], [7.661, 10.56, 7.643], [3.396, 2.892, 5.988], [5.198, 7.8, 3.796], [7.72, 9.509, 5.022], [5.898, 3.966, 3.714], [6.416, 8.942, 9.999], [1.131, 8.314, 9.06], [6.493, 3.451, 1.152], [9.878, 1.42, 2.312], [1.005, 9.843, 0.706], [5.097, 0.612, 2.117], [3.786, 2.714, 9.824], [4.513, 8.519, 1.009], [2.074, 7.579, 1.077], [2.621, 9.882, 5.554], [8.835, 5.314, 9.491], [5.852, 5.113, 6.562], [5.147, 0.374, 4.994], [1.922, 7.765, 3.846], [1.65, 1.053, 3.812], [3.776, 2.514, 3.11], [10.076, 0.362, 5.013], [7.457, 1.403, 3.044], [3.543, 0.065, 0.131], [9.304, 2.394, 10.672], [7.912, 5.997, 3.893], [2.148, 0.89, 7.307], [2.797, 7.561, 6.797], [3.61, 7.094, 9.493], [2.803, 9.775, 2.77], [6.657, 0.989, 10.527], [2.503, 5.193, 5.188], [9.129, 2.215, 8.008], [3.579, 5.633, 2.35], [9.105, 4.571, 1.607], [1.157, 1.108, 9.552], [0.5, 2.784, 6.007], [8.916, 3.43, 4.099], [0.762, 3.888, 3.354], [0.835, 5.854, 7.37], [4.882, 1.323, 7.783], [3.594, 4.825, 7.844], [6.577, 6.386, 1.256], [6.149, 6.444, 8.847], [10.338, 6.154, 5.083], [10.282, 9.298, 3.071]], "Sn": [[7.342, 4.982, 8.28], [5.646, 1.907, 3.708], [1.425, 6.823, 5.503], [8.179, 1.042, 9.266], [9.202, 9.678, 6.321], [1.788, 9.371, 7.331], [0.066, 0.897, 0.512], [3.055, 0.904, 2.048], [4.483, 6.72, 7.599], [8.287, 2.759, 1.783], [3.566, 7.791, 2.683], [7.266, 4.445, 5.085], [0.109, 8.204, 1.512], [1.199, 9.787, 4.15], [3.301, 0.94, 9.01], [9.824, 5.197, 3.421], [4.96, 3.299, 7.189], [0.287, 1.634, 7.725], [1.897, 4.117, 6.787], [2.804, 8.862, 10.4], [10.684, 2.168, 4.129], [6.051, 10.036, 0.886]], "Zn": [[10.225, 4.059, 9.823], [5.549, 4.948, 2.075], [1.778, 5.581, 1.489], [5.544, 7.215, 10.555], [1.7, 6.335, 9.112], [3.23, 0.994, 5.56], [6.968, 7.47, 2.928], [8.388, 6.105, 0.531], [2.06, 3.289, 10.353], [9.653, 6.394, 6.925], [9.884, 8.773, 9.332], [5.585, 2.669, 10.445], [8.486, 10.373, 3.347], [6.933, 8.63, 8.197], [2.808, 4.096, 3.632], [6.322, 0.698, 6.557], [5.681, 9.106, 5.123]]}}, "run_times": ["melt and quench on the learned potential PET-MAD-S 1.6 (102 atoms): 6,243 s on 4 vCPUs (Intel Xeon).", "r²SCAN response to a field in our DFT code, 4 runs (100 to 102 atoms): 28 to 35 s each on one H100."]}